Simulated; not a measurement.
{"formula": "Ba5Nb2O10", "space_group": "Cmc2_1", "property": "Seebeck coefficient against doping and temperature", "of": {"carriers": "holes"}, "method": {"name": "Boltzmann equation at a constant relaxation time, on r²SCAN's bands with spin–orbit coupling", "program": "The DFT code and BoltzTraP2 26.3.1", "known_error": "In our only tests with gaps over 1 eV in r²SCAN, on three oxides and TiCoSb, whose gaps reach 2.2 eV, it fell short of all 14 measured coefficients, typically by a third. Our checks add no k-points between the lines that a note describes, so a value can occasionally be off by several times what they show, above all where many bands cross near an edge, as in a supercell."}, "notes": ["Each mass is that of one parabolic band with as many holes and the same conductivity or Seebeck coefficient.", "The values without an axis are for grains of all orientations side by side.", "While one sign of carrier conducts, the coefficient depends on how the relaxation time changes with energy, and not on its length. The second set of values has scattering in proportion to the density of states, which in doped crystals missed measurements by more, nearly always falling short, and sometimes had the wrong sign.", "The highest power factor is sought among the dopings of 10¹⁷ to 10²¹ per cm³ that give the coefficient the carriers' own sign, and leave the Fermi level within 0.5 eV of the gap.", "Doping only moves the Fermi level in the static crystal's bands, which is crude at 10²¹ per cm³. Phonon drag and polarons are left out, and whether the crystal can be so doped or so heated isn't calculated.", "The remaining notes are on the crystal's structure and ground state.", "In a wide-gap oxide of Ti, V, Nb, Ta, Mo or W, the gap in r²SCAN is typically 0 to 15% below the measured edge of absorption, by our tests."], "caution": "Some of these results are doubtful; see the notes after them.", "values": {"net_doping_per_cm3": [1e+18, 1e+19, 1e+20, 1e+21], "seebeck_coefficient_microvolt_per_K": {"300 K": [762, 564, 365, 165], "600 K": [825, 627, 428, 232], "900 K": [866, 668, 470, 273]}, "seebeck_coefficient_with_scattering_by_density_of_states_microvolt_per_K": {"300 K": [761, 563, 365, 176], "600 K": [865, 667, 469, 277], "900 K": [923, 724, 526, 331]}, "seebeck_coefficient_by_axis_microvolt_per_K": {"a": {"300 K": [756, 557, 359, 165], "600 K": [900, 701, 504, 317], "900 K": [966, 768, 569, 374]}, "b": {"300 K": [800, 602, 405, 220], "600 K": [890, 692, 493, 296], "900 K": [894, 695, 496, 295]}, "c": {"300 K": [null, null, null, null], "600 K": [null, null, null, null], "900 K": [null, null, null, null]}}, "conductivity_over_relaxation_time_1e18_per_ohm_m_s": {"300 K": [null, null, null, null], "600 K": [null, null, null, null], "900 K": [null, null, null, null]}, "conductivity_over_relaxation_time_by_axis_1e18_per_ohm_m_s": {"a": {"300 K": [0.00039, 0.0039, 0.038, 0.31], "600 K": [0.0003, 0.003, 0.03, 0.29], "900 K": [0.00039, 0.0039, 0.04, 0.41]}, "b": {"300 K": [0.00029, 0.0029, 0.029, 0.26], "600 K": [0.00031, 0.0031, 0.031, 0.31], "900 K": [0.00032, 0.0032, 0.032, 0.33]}, "c": {"300 K": [null, null, null, null], "600 K": [null, null, null, null], "900 K": [null, null, null, null]}}, "fermi_level_below_the_valence_band_top_eV": {"300 K": [-0.19, -0.13, -0.07, -0.01], "600 K": [-0.42, -0.3, -0.18, -0.06], "900 K": [-0.66, -0.48, -0.3, -0.12]}, "conductivity_mass_in_electron_masses": {"300 K": [null, null, null, null], "600 K": [null, null, null, null], "900 K": [null, null, null, null]}, "seebeck_mass_in_electron_masses": {"300 K": [8.0, 8.0, 7.9, 7.0], "600 K": [6.5, 6.5, 6.5, 6.3], "900 K": [6.0, 6.0, 6.0, 5.9]}, "highest_power_factor_over_relaxation_time_1e10_W_per_m_K2_s": {"300 K": null, "600 K": null, "900 K": null}, "doping_at_that_power_factor_per_cm3": {"300 K": null, "600 K": null, "900 K": null}, "seebeck_coefficient_at_that_power_factor_microvolt_per_K": {"300 K": null, "600 K": null, "900 K": null}, "gap_of_these_bands_eV": 3.19}, "structure": {"cell": {"a": 6.045, "b": 10.603, "c": 18.197}, "sites": [["Ba", "4a", 0, 0.0038, 0], ["Ba", "4a", 0, 0.0047, 0.2302], ["Ba", "4a", 0, 0.3111, 0.3874], ["Ba", "4a", 0, 0.3245, 0.6139], ["Ba", "4a", 0, 0.3477, 0.8425], ["Nb", "4a", 0, 0.3356, 0.0355], ["Nb", "4a", 0, 0.3407, 0.1967], ["O", "4a", 0, 0.071, 0.366], ["O", "4a", 0, 0.193, 0.1272], ["O", "4a", 0, 0.4769, 0.9734], ["O", "4a", 0, 0.4874, 0.7332], ["O", "8b", 0.2218, 0.407, 0.1109], ["O", "8b", 0.2289, 0.2373, 0.9904], ["O", "8b", 0.2398, 0.2847, 0.2549]], "relaxed_in": "r²SCAN", "starting_structure": "a calculated one from the Alexandria database"}, "ground_state": {"method": "r²SCAN", "program": "dft", "energy_above_hull_meV_per_atom": 17, "magnetic_order": "none"}, "notes_on_the_results": {"notes": ["The holes are so heavy that they may hop rather than move in bands, which the calculation assumes.", "The bands have a gap of 3.19 eV, against a gap of 3.20 eV without spin–orbit coupling.", "The sums count the calculated bands' states within 1.2 eV of the band edges, with BoltzTraP2's limit on the Fermi function's argument (fd._FD_XMAX) set to 60. For the second set, our script finds the mean squared velocity at each energy in bins of 0.005 meV, on up to eight randomly shifted k-meshes.", "BoltzTraP2 interpolated the bands from 261 k-points that symmetry leaves distinct, and misses further points near the edges by about 1 meV. The crystal's lattice planes lie up to 18.2 Å apart, so each k-point near a band edge was put on a line of 16 across the zone, at right angles to those planes. As a check, the sums were repeated with lines of half as many, and with a Fourier series that is smoother from one line to the next, each time with other random shifts. That changes the given tables of Seebeck coefficients and conductivities by 3% or less, with a coefficient's size taken as at least 86 μV/K and at most 500. Any that it changes by over 5%, or doesn't give, is null, as is an axis's coefficient wherever its conductivity is. So is any mass or power factor that rests on one, or itself changes by over 10%, or whose best doping isn't settled."]}, "run_times": {"this_property": ["r²SCAN+SOC single point with band energies, 3 runs (34 atoms, 24 k-points): from 50 s (bands at 14 k-points) to 2.6 min (bands at 58 k-points) on 16 vCPUs (AMD EPYC), summing to 4.6 min.", "r²SCAN+SOC single point with band energies, 2 runs (34 atoms, 24 k-points, bands at 105 k-points): 8.8 to 11 min each on 16 vCPUs (Intel Xeon).", "BoltzTraP2, band interpolation and Boltzmann transport, 3 runs (34 atoms, 64 bands): from 45 s (140 irreducible k-points) to 79 s (261 irreducible k-points) on 4 vCPUs (Intel Xeon), summing to 3.0 min.", "Together these used 6.7 vCPU-hours."]}}